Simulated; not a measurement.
{"material": "amorphous SiO₂/largely crystalline HfO₂ with an oxide layer of 50% Li and 50% Sn, at 3.6×10¹⁴ cations/cm²", "family": "thinner and thicker dipole layers between amorphous silica and largely crystalline hafnia", "design": {"dopant": "Sn", "codopant": "Li", "share": 50, "cations": 4}, "added_cations_1e14_per_cm2": {"Li": 1.81, "Sn": 1.81}, "method": "Learned potentials made this structure. NEP89 quenched the two films, and PET-MAD relaxed them, and then, with every mass set to 25 u, melted the middle of the stack at 5000 K, held it at 3200 K for 4.5 ps, cooled it to 1400 K in 9 ps and then to 100 K, and relaxed it. r²SCAN at 500 eV (PAW, Γ point, dipole correction) then relaxed it for up to 12 steps, towards 0.12 eV/Å. Atoms tagged 0 stayed where the potentials put them, and those tagged 2 moved as one body. The undoped stacks' and crystalline oxides' values were calculated beforehand in the DFT code, with the same PAW files. A threshold shift is the vacuum step of a blank, which is the same stack with a layer of HfO₂, less this stack's. The blank's layer has as many cations as this one. What HSE06 adds to the blank is taken from a blank with eight. No cell was tested for whether bonds still join the silica to the hafnia.", "check_against_measurements": "At this dose the method failed its check. With La, Al and Y, mean shifts from the blank were 0.165 V off, where predicting no shift gives 0.166, though the three came out in the measured order. From the stack with no layer, which wasn't the check's zero, they were 0.05 V off. The measured values were interpolated or scaled from other doses, and the other elements and quantities are unchecked at this one. No measured shift was compared for Li. No measured shift was compared for Sn.", "limits": "There is no silicon channel, gate metal or fixed charge, and the layer was put at the interface by hand. The potentials have no explicit long-range electrostatics. PET-MAD's energies favour large dipoles more than r²SCAN's do, so it probably exaggerates differences between layers. The slab's free faces can set its gap. The melt's height is fixed by an assumed volume for each oxide, which the added thickness mostly repeats.", "note": "This is one small glass. Its step scatters from glass to glass by 0.6 to 1.2 V, depending on the layer, so only the mean of many is a prediction. A state's shares are as the DFT code divides it among the atoms, and another division would give other shares.", "zero_of_the_shifts": "The blank only adds HfO₂ to HfO₂, which should shift nothing, yet its vacuum step lies 0.21 ± 0.05 V from that of the stack with no layer, for an unknown cause. So the zero of these shifts is unsure by about that much, and those from the blank were mostly more negative than the measured ones.", "threshold_shift_of_all_cells_V": {"mean": -0.306, "standard_error": 0.077, "cells": 124, "mean_from_the_stack_with_no_layer": -0.094}, "r2SCAN": {"vacuum_step_hafnia_less_silica_eV": -1.453, "slab_gap_eV": 2.006, "highest_filled_state_shares": {"O": 0.92, "Si": 0.05, "Hf": 0.0, "Sn": 0.0, "Li": 0.03}, "lowest_empty_state_shares": {"O": 0.54, "Si": 0.02, "Hf": 0.07, "Sn": 0.36, "Li": 0.0}, "threshold_shift_V": 0.23, "largest_force_left_eV_per_angstrom": 1.409, "dopants": {"Li": {"effective_coordination_number": 2.66, "oxygen_bond_angstrom": 1.871, "share_of_its_oxygens_on_Si": 0.33, "share_of_its_oxygens_on_Hf": 0.83}, "Sn": {"effective_coordination_number": 4.88, "oxygen_bond_angstrom": 2.039, "share_of_its_oxygens_on_Si": 0.6, "share_of_its_oxygens_on_Hf": 0.8}}, "Si_O_Si_bridges": 42, "oxygens_on_one_Si": 12, "O_O_bonds": 0}, "structure_from_the_learned_potentials": {"cell_angstrom": [10.5, 10.5, 27.0], "elements": "O O Si O Si O Si O O O O Si O Si O O Si O O O O O O Si O O O O Si O O O Si Si Si O O Si O O Si O Si O O Si Si O O Si O Si Si O Si Si O O O O O O O O O O O Si O O Si Si Hf O O Hf O Hf Hf O O O O O O Hf O Hf O O O O O Hf Hf O Hf Hf O O Hf Hf O O Hf Hf Hf O O Hf O Hf O O O O O O Hf Hf O O O Hf O Hf O O O O O O O O O O O O Hf O O O Hf Hf Sn O O Li O O Sn O Li", "tags": "111000110001001010101111110011110111101001001100010100001011100110110101222222112212222211212222122111211211212111222212121211211121111121121121111111111", "positions_angstrom": [[7.489, 3.208, 10.387], [3.599, 5.611, 9.722], [0.399, 7.549, 11.019], [10.055, 2.446, 8.803], [4.059, 4.326, 5.853], [10.076, 6.903, 7.645], [2.662, 1.215, 14.396], [8.366, 10.14, 12.32], [9.13, 8.247, 5.767], [6.52, 6.773, 7.608], [8.006, 0.011, 5.699], [4.791, 9.309, 10.614], [5.602, 4.932, 5.788], [1.937, 6.441, 5.546], [1.255, 7.419, 9.6], [5.473, 0.71, 6.436], [4.467, 4.739, 12.962], [7.048, 4.171, 7.84], [7.518, 7.267, 12.304], [9.766, 10.467, 7.552], [9.004, 0.419, 10.003], [5.475, 8.227, 9.601], [4.442, 0.221, 9.831], [3.424, 1.418, 9.373], [4.766, 6.353, 12.77], [9.663, 6.547, 11.031], [3.003, 5.303, 5.008], [2.064, 6.485, 7.171], [9.633, 10.41, 11.388], [5.325, 3.852, 11.89], [1.519, 4.2, 8.897], [4.554, 6.348, 18.262], [3.913, 1.186, 6.28], [8.073, 6.892, 10.91], [7.775, 4.418, 9.349], [5.793, 9.501, 11.929], [2.216, 10.271, 13.839], [9.46, 9.825, 6.062], [7.206, 5.709, 10.131], [7.665, 1.368, 7.893], [1.809, 9.397, 5.803], [8.065, 7.982, 9.645], [6.841, 5.403, 6.785], [6.835, 9.361, 7.812], [10.488, 9.079, 11.185], [0.162, 3.696, 9.599], [6.793, 7.977, 8.667], [0.389, 10.054, 5.278], [3.007, 0.001, 5.57], [6.84, 0.118, 12.507], [3.948, 2.685, 5.561], [3.152, 4.332, 8.885], [1.074, 7.456, 8.006], [0.328, 6.162, 5.24], [9.141, 1.09, 8.568], [9.542, 6.713, 6.118], [6.776, 0.464, 14.084], [3.537, 4.511, 7.334], [3.893, 2.98, 9.456], [6.334, 1.402, 11.662], [9.389, 4.668, 9.309], [3.166, 1.264, 7.725], [1.465, 8.93, 7.366], [0.586, 3.333, 11.134], [3.538, 8.545, 11.219], [2.218, 7.992, 5.041], [0.113, 0.991, 12.056], [6.679, 2.98, 11.772], [8.254, 5.712, 6.005], [2.188, 1.356, 10.455], [6.946, 0.243, 6.942], [1.338, 1.992, 11.726], [9.804, 8.789, 21.555], [2.8, 2.292, 19.986], [8.049, 4.696, 21.982], [8.052, 0.881, 20.467], [9.798, 2.294, 19.983], [4.551, 0.881, 20.47], [3.214, 6.554, 11.408], [7.997, 1.104, 18.366], [2.8, 7.539, 19.97], [1.052, 9.933, 21.987], [8.053, 8.899, 18.129], [8.055, 9.938, 21.988], [9.802, 5.012, 20.167], [6.302, 8.79, 21.559], [6.3, 10.266, 20.178], [1.053, 6.127, 20.45], [4.607, 8.904, 18.145], [8.073, 3.695, 18.215], [4.548, 9.937, 21.993], [9.618, 9.108, 16.15], [9.807, 7.54, 19.967], [2.802, 3.545, 21.568], [6.301, 3.548, 21.563], [8.049, 2.252, 21.939], [2.657, 2.432, 17.73], [9.8, 3.546, 21.566], [9.803, 10.266, 20.171], [8.042, 6.371, 18.315], [4.693, 10.262, 16.596], [4.453, 5.102, 16.488], [4.553, 2.25, 21.943], [1.056, 3.679, 18.207], [6.32, 7.696, 17.818], [1.052, 0.88, 20.465], [9.821, 2.452, 17.84], [2.679, 3.949, 16.309], [1.051, 7.491, 21.926], [9.861, 7.88, 17.75], [1.052, 4.69, 21.983], [1.036, 5.097, 16.788], [3.175, 9.057, 16.073], [2.16, 1.377, 15.97], [6.302, 5.013, 20.162], [8.054, 7.497, 21.921], [6.297, 2.292, 19.983], [2.803, 5.01, 20.169], [2.835, 7.834, 17.809], [8.052, 6.13, 20.448], [9.822, 6.376, 16.369], [4.553, 4.694, 21.984], [1.09, 6.374, 18.339], [2.801, 8.788, 21.558], [1.038, 1.201, 18.358], [8.106, 10.31, 16.627], [1.047, 2.247, 21.94], [2.179, 2.185, 13.134], [6.327, 6.216, 16.363], [6.334, 1.188, 16.409], [6.304, 7.543, 19.969], [4.623, 3.621, 17.842], [6.713, 3.649, 16.11], [2.956, 4.781, 12.443], [1.123, 8.858, 17.855], [7.354, 3.159, 13.248], [4.555, 7.496, 21.921], [6.317, 9.113, 16.276], [6.387, 2.548, 17.905], [2.801, 10.264, 20.174], [9.54, 1.201, 16.366], [4.389, 1.093, 18.173], [4.552, 6.129, 20.448], [8.148, 5.093, 16.733], [6.11, 2.353, 14.627], [4.805, 4.207, 14.482], [2.792, 6.402, 16.318], [0.744, 0.055, 16.808], [4.297, 1.29, 14.726], [1.436, 7.09, 12.147], [1.689, 8.492, 14.554], [9.846, 3.932, 16.354], [5.983, 7.71, 12.942]]}, "structure_after_r2SCAN": {"cell_angstrom": [10.5, 10.5, 27.0], "elements": "O O Si O Si O Si O O O O Si O Si O O Si O O O O O O Si O O O O Si O O O Si Si Si O O Si O O Si O Si O O Si Si O O Si O Si Si O Si Si O O O O O O O O O O O Si O O Si Si Hf O O Hf O Hf Hf O O O O O O Hf O Hf O O O O O Hf Hf O Hf Hf O O Hf Hf O O Hf Hf Hf O O Hf O Hf O O O O O O Hf Hf O O O Hf O Hf O O O O O O O O O O O O Hf O O O Hf Hf Sn O O Li O O Sn O Li", "tags": "111000110001001010101111110011110111101001001100010100001011100110110101222222112212222211212222122111211211212111222212121211211121111121121121111111111", "positions_angstrom": [[7.588, 3.095, 10.234], [3.631, 5.642, 9.636], [0.331, 7.602, 11.024], [10.055, 2.446, 8.803], [4.059, 4.326, 5.853], [10.076, 6.903, 7.645], [2.568, 0.833, 13.851], [8.437, 9.84, 12.14], [9.13, 8.247, 5.767], [6.52, 6.773, 7.608], [8.006, 0.011, 5.699], [4.7, 9.228, 10.546], [5.602, 4.932, 5.788], [1.937, 6.441, 5.546], [1.24, 7.316, 9.667], [5.473, 0.71, 6.436], [4.293, 4.394, 12.494], [7.048, 4.171, 7.84], [7.432, 7.179, 12.409], [9.766, 10.467, 7.552], [8.907, 0.347, 9.936], [5.383, 8.213, 9.485], [4.285, 0.193, 9.899], [3.315, 1.397, 9.354], [4.703, 6.0, 12.492], [9.616, 6.602, 11.122], [3.003, 5.303, 5.008], [2.064, 6.485, 7.171], [9.625, 10.382, 11.262], [5.238, 3.492, 11.518], [1.492, 4.266, 8.874], [4.243, 5.898, 17.604], [3.913, 1.186, 6.28], [7.982, 6.846, 11.013], [7.782, 4.415, 9.314], [5.771, 9.319, 11.805], [1.779, 10.088, 13.223], [9.46, 9.825, 6.062], [7.205, 5.609, 10.226], [7.665, 1.368, 7.893], [1.809, 9.397, 5.803], [7.981, 7.93, 9.735], [6.841, 5.403, 6.785], [6.835, 9.361, 7.812], [10.596, 9.155, 11.023], [0.122, 3.752, 9.526], [6.793, 7.977, 8.667], [0.389, 10.054, 5.278], [3.007, 0.001, 5.57], [6.915, -0.17, 12.252], [3.948, 2.685, 5.561], [3.127, 4.332, 8.862], [1.074, 7.456, 8.006], [0.328, 6.162, 5.24], [9.141, 1.09, 8.568], [9.542, 6.713, 6.118], [6.95, 0.236, 13.817], [3.537, 4.511, 7.334], [3.771, 2.956, 9.46], [6.489, 1.149, 11.417], [9.377, 4.736, 9.224], [3.166, 1.264, 7.725], [1.465, 8.93, 7.366], [0.455, 3.406, 11.08], [3.451, 8.473, 11.19], [2.218, 7.992, 5.041], [-0.099, 1.081, 11.949], [6.684, 2.757, 11.511], [8.254, 5.712, 6.005], [1.977, 1.345, 10.307], [6.946, 0.243, 6.942], [1.16, 2.025, 11.564], [9.507, 8.329, 20.909], [2.503, 1.832, 19.34], [7.752, 4.236, 21.335], [7.756, 0.422, 19.82], [9.501, 1.834, 19.337], [4.254, 0.422, 19.823], [3.123, 6.489, 11.291], [7.704, 0.646, 17.61], [2.503, 7.079, 19.324], [0.755, 9.474, 21.341], [7.96, 8.422, 17.0], [7.758, 9.478, 21.341], [9.505, 4.552, 19.521], [6.006, 8.33, 20.913], [6.004, 9.806, 19.531], [0.756, 5.667, 19.803], [4.235, 8.42, 17.367], [7.816, 3.268, 17.589], [4.252, 9.477, 21.346], [9.879, 8.658, 15.058], [9.51, 7.08, 19.321], [2.505, 3.085, 20.922], [6.004, 3.088, 20.917], [7.753, 1.792, 21.292], [2.425, 2.007, 17.216], [9.503, 3.086, 20.919], [9.506, 9.806, 19.525], [7.748, 5.962, 17.65], [4.265, 9.881, 15.964], [4.161, 4.625, 15.944], [4.256, 1.79, 21.297], [0.737, 3.239, 17.574], [6.038, 7.316, 17.077], [0.755, 0.421, 19.819], [9.541, 2.013, 17.222], [2.402, 3.43, 15.72], [0.755, 7.031, 21.279], [9.668, 7.353, 17.133], [0.755, 4.23, 21.337], [0.743, 4.59, 16.119], [2.662, 8.533, 15.335], [2.405, 0.737, 15.512], [6.005, 4.553, 19.515], [7.758, 7.037, 21.274], [6.0, 1.832, 19.336], [2.507, 4.55, 19.523], [2.511, 7.296, 17.168], [7.756, 5.67, 19.801], [9.566, 5.938, 15.719], [4.256, 4.234, 21.337], [0.782, 5.902, 17.678], [2.504, 8.328, 20.911], [0.774, 0.781, 17.722], [7.899, 9.968, 15.706], [0.75, 1.787, 21.294], [2.045, 2.101, 12.941], [6.018, 5.861, 15.688], [5.892, 0.814, 15.826], [6.007, 7.083, 19.322], [4.306, 3.161, 17.325], [6.294, 3.33, 15.63], [2.78, 4.59, 11.995], [0.834, 8.427, 17.29], [7.209, 2.966, 13.036], [4.258, 7.036, 21.274], [5.937, 8.758, 15.551], [6.112, 2.123, 17.342], [2.505, 9.804, 19.528], [9.434, 0.68, 15.731], [4.113, 0.604, 17.632], [4.255, 5.669, 19.802], [7.86, 4.665, 16.107], [5.796, 2.017, 14.136], [4.466, 3.702, 13.971], [2.434, 5.905, 15.663], [0.525, -0.369, 16.363], [4.206, 0.7, 13.824], [1.269, 7.27, 12.376], [1.114, 8.487, 14.112], [9.527, 3.459, 15.698], [5.88, 7.322, 13.197]]}, "run_times": ["melt and quench of 2 cells with the learned potential PET-MAD, 64 runs (153 atoms): 2,410 to 6,810 s each on 4 vCPUs (AMD EPYC, Intel Xeon).", "r²SCAN relaxation, 128 runs (153 atoms): 100 to 807 s each on 16 vCPUs (AMD EPYC, Intel Xeon).", "HSE06 single point, 4 runs (153 atoms): 536 to 932 s each on 16 vCPUs (AMD EPYC, Intel Xeon)."]}